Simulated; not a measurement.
{"formula": "FeS2", "space_group": "Pa-3", "property": "sound speeds, the Debye temperature, and rough estimates of the thermal conductivity", "method": {"name": "Christoffel's equation for sound, starting from the crystal as relaxed in PBE", "program": "dft", "run_in": "PBE", "by_quantity": ["Debye temperature, longitudinal speed of sound, transverse speed of sound: PBE, from the elastic constants"], "in_general": "The elastic constants, from strained cells in the ground state's own method, give the speeds and the Debye temperature. Cahill's model gives the conductivity of a glass, and Slack's formula a rough one for the crystal, with no scattering calculated and the anharmonicity guessed from Poisson's ratio. In our test on 51 measured crystals, with r²SCAN's elastic constants, Slack's was typically off by a factor of 2.6, either way. The ground state's own program gives the stresses. Our own scripts fit the elastic constants to them, and apply the published formulas."}, "structure": {"cell": {"a": 5.403}, "sites": [["Fe", "4a", 0, 0, 0], ["S", "8c", 0.3826, 0.3826, 0.3826]], "relaxed_in": "PBE", "starting_structure": "a measured one from the Crystallography Open Database"}, "values": {"longitudinal_sound_speed_of_a_polycrystal_in_km/s": 8.19, "shear_sound_speed_of_a_polycrystal_in_km/s": 5.2, "Debye_mean_of_the_sound_speeds_in_km/s": 5.68, "highest_sound_speed_in_any_direction_in_km/s": 8.89, "lowest_sound_speed_in_any_direction_in_km/s": 4.72, "acoustic_impedance_of_a_polycrystal_in_MRayl": 41.4, "Debye_temperature_from_the_elastic_constants_in_K": 717, "least_lattice_thermal_conductivity_at_300_K_by_Cahill's_model_in_W/(m_K)": 1.39, "lattice_thermal_conductivity_at_300_K_by_Slack's_formula_in_W/(m_K)": 55.4}, "notes_on_the_results": {"notes": ["Sound, from the elastic constants by the DFT code's PBE: in a polycrystal 8.19 km/s lengthwise and 5.20 in shear, from a bulk modulus of 157 GPa, a shear modulus of 136 GPa and a density of 5.05 g/cm³. Its acoustic impedance is 41.4 MRayl.", "The three waves' speeds in km/s are 8.89, 4.72 and 4.72 along a. Over all directions they range from 4.72 to 8.89.", "Debye temperature: 717 K, from a mean speed of 5.68 km/s, which is over the single crystal's directions and weights the slowest waves most.", "Cahill's model gives 1.39 W/(m K) at 300 K for the conductivity that its lattice would have as a glass, which is roughly the least that it could have.", "Slack's formula gives 55 W/(m K) at 300 K, for 12 atoms in the primitive cell and a Grüneisen parameter of 1.16, which is only guessed from Poisson's ratio, 0.16. No scattering of phonons was calculated."]}, "run_times": {"this_calculation": ["PBE relaxation in a fixed cell for the elastic constants, 2 runs (12 atoms, 13×13×13 k-mesh, 3 steps): 75 to 95 s each on 16 vCPUs (Intel Xeon)."]}}